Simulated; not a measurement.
{"formula": "CoNb4S8", "space_group": "P6_3/mmc", "property": "band gap", "method": {"name": "HSE06, without phonons or spin–orbit coupling", "program": "dft", "known_error": "In our tests HSE06 left no gap in two magnets that are measured to have one of about 1 eV or more."}, "notes": ["The calculation keeps the crystal's symmetry, so it could miss a gap that needs orbitals or charges to order, or atoms to pair.", "The remaining notes are on the crystal's structure and ground state.", "Without a U, r²SCAN can turn an insulating sulfide or selenide with moments into a metal, as r²SCAN did GaV₄S₈ in our tests, though most such metals had no gap in HSE06 either.", "r²SCAN can give a metal moments that are too large, or that the real one lacks, and can choose the wrong order."], "values": {"band_gap_eV": 0.0}, "structure": {"cell": {"a": 6.693, "c": 11.975}, "sites": [["Co", "2a", 0, 0, 0], ["Nb", "2b", 0, 0, 0.25], ["Nb", "6h", 0.4929, 0.9858, 0.25], ["S", "4f", "1/3", "2/3", 0.1166], ["S", "12k", 0.1667, 0.3334, 0.621]], "relaxed_in": "r²SCAN", "starting_structure": "a calculated one from the Materials Project"}, "ground_state": {"method": "r²SCAN", "program": "dft", "energy_above_hull_meV_per_atom": 0, "band_gap_eV": 0.0, "magnetic_order": "antiferromagnetic"}, "run_times": {"this_property": ["HSE06 single point with band energies, 2 runs (26 atoms, 48 k-points, bands at 5 k-points, spin-polarised): 7.0 to 7.7 min each on 32 vCPUs (AMD EPYC).", "PBEsol+U single point, 2 runs (26 atoms, 18 k-points, spin-polarised): 21 to 24 s each on 4 vCPUs (AMD EPYC).", "PBEsol+U search for the lowest filling of the orbitals (26 atoms, 18 k-points, spin-polarised, light settings): 4.2 min on 4 vCPUs (AMD EPYC).", "Together these used 8.2 vCPU-hours."]}}